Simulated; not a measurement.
{"formula": "CaSn2S3", "space_group": "P2_1/m", "property": "relaxed structure and formation energy", "method": {"name": "r²SCAN", "program": "dft", "known_error": "On compounds other than oxides and halides in our tests, it missed measured formation enthalpies by 0.06 eV per atom and volumes by 1.6% on average. Its competing phases and elements may have used any of our builds. Put on one zero, their energies agreed within 0.13 meV per atom in nine of ten, but about one magnetic run in fifty ended in another state."}, "notes": ["The values with spin–orbit coupling rest on a further run, with no atom moved. All the others leave it out.", "The hull is built from a list of measured and predicted phases of these elements, in the same method. Most of those were relaxed by a learned potential and then loosely by DFT, which in a few left the potential's cell as it was.", "A label such as Ca1 counts that element's sites, in the structure's order.", "The formation energy is relative to fcc Ca, grey Sn and orthorhombic S₈.", "The gap in r²SCAN is typically 20 to 30% too narrow, by our tests."], "structure": {"cell": {"a": 5.942, "b": 12.293, "c": 12.379, "beta": 90.45}, "sites": [["Ca", "2e", 0.2327, 0.25, 0.4081], ["Ca", "4f", 0.2348, 0.5827, 0.0843], ["Sn", "2e", 0.2435, 0.25, 0.7466], ["Sn", "2e", 0.2535, 0.25, 0.0739], ["Sn", "4f", 0.2286, 0.5779, 0.4151], ["Sn", "4f", 0.2477, 0.5896, 0.7518], ["S", "2e", 0.7407, 0.25, 0.3969], ["S", "2e", 0.8141, 0.25, 0.762], ["S", "2e", 0.8115, 0.25, 0.0784], ["S", "4f", 0.1884, 0.0736, 0.2568], ["S", "4f", 0.2066, 0.0893, 0.5731], ["S", "4f", 0.2589, 0.0882, 0.9286]], "relaxed_in": "r²SCAN", "before_relaxation": {"source": "a calculated one from the Open Quantum Materials Database", "space_group": "P2_1/m", "cell": {"a": 5.852, "b": 12.346, "c": 12.381, "beta": 90.47}, "sites": [["Ca", "2e", 0.244, 0.25, 0.4109], ["Ca", "4f", 0.242, 0.5825, 0.0852], ["Sn", "2e", 0.2409, 0.25, 0.7478], ["Sn", "2e", 0.2475, 0.25, 0.0758], ["Sn", "4f", 0.2359, 0.5808, 0.4176], ["Sn", "4f", 0.242, 0.5861, 0.7515], ["S", "2e", 0.7486, 0.25, 0.4054], ["S", "2e", 0.7836, 0.25, 0.7589], ["S", "2e", 0.7849, 0.25, 0.0762], ["S", "4f", 0.2217, 0.0774, 0.2548], ["S", "4f", 0.2315, 0.0875, 0.5771], ["S", "4f", 0.2545, 0.084, 0.9242]]}}, "values": {"formation_energy_eV_per_atom": -1.079, "energy_above_hull_meV_per_atom": 66, "cohesive_energy_eV_per_atom": 3.99, "band_gap_eV": 1.14, "gap_is_direct": false, "least_direct_gap_eV": 1.15, "density_g_per_cm3": 4.12, "volume_Å3_per_atom": 25.12, "magnetic_order": "none", "formation_energy_with_spin_orbit_eV_per_atom": -1.072, "band_gap_with_spin_orbit_eV": 1.11, "least_direct_gap_with_spin_orbit_eV": 1.12, "dimensions_of_bonding": 3, "is_polar": false, "nearest_neighbours_Å": {"Sn–S": 2.56, "Ca–S": 2.82}, "neighbours": {"Ca1 and Ca2": "6 S at 2.82 to 3.02 Å [CaS₆ octahedron, angles 82 to 99°]", "Sn1": "5 S (1 at 2.56, 2 at 2.92 and 2 at 3.01 Å) [SnS₅ square pyramid; 1 more S at 3.39 Å]", "Sn2": "6 S (3 at 2.63 to 2.68 and 3 at 3.16 to 3.32 Å)", "Sn3 and Sn4": "5 S at 2.60 to 3.15 Å [1 more S at 3.36 Å]", "S1": "4 Sn (2 at 2.70 and 2 at 3.15 Å) and 2 Ca at 2.93 and 3.02 Å", "S2": "3 Sn (1 at 2.56 and 2 at 3.06 Å) and 2 Ca at 2.82 Å", "S3": "4 Sn (1 at 2.63, 2 at 2.90 and 1 at 3.32 Å) and 2 Ca at 2.89 Å", "S4": "3 Sn (1 at 2.60, 1 at 2.71 and 1 at 3.16 Å) and 2 Ca at 2.88 and 2.89 Å", "S5": "4 Sn at 2.60 to 3.13 Å and 1 Ca at 2.85 Å", "S6": "3 Sn (1 at 2.68, 1 at 3.01 and 1 at 3.09 Å) and 3 Ca (1 at 2.86, 1 at 2.94 and 1 at 3.01 Å)"}, "shortest_distances_of_other_pairs_Å": {"Sn–Sn": 3.94, "Ca–Sn": 3.98}, "lowest_mixture_of_other_formulas": [{"formula": "SnS", "space_group": "Pnma", "share_of_atoms": 0.667, "formation_energy_eV_per_atom": -0.488, "structure_is_from": "the Materials Project"}, {"formula": "CaS", "space_group": "Fm-3m", "share_of_atoms": 0.333, "formation_energy_eV_per_atom": -2.461, "structure_is_from": "the Materials Project"}], "energy_above_that_mixture_meV_per_atom": 66}, "notes_on_the_results": {"notes": ["DFT reaches this structure both by itself and after a learned potential has taken the relaxation's first steps. No distortion of lower symmetry was looked for, except any that an order of spins or orbitals brings, so the crystal may be unstable against one.", "Through its 6 S, Ca1 shares edges with 8 Sn, and corners with 4 Ca (Ca–S–Ca 167 to 175°) and 6 Sn. Through its 6 S, Ca2 shares edges with 3 Ca and 7 Sn, and corners with 3 Ca (Ca–S–Ca 167 to 173°) and 5 Sn. Through its 5 to 6 S, each Sn shares edges with 3 to 7 Ca and 3 to 5 Sn, and corners with 0 to 4 Ca and 2 to 8 Sn (Sn–S–Sn 83 to 178°).", "Another structure of this formula, one from Alexandria in space group I4/mmm, lies 9 meV per atom above the crystal.", "No moments survive from a start with parallel spins.", "The band gap is indirect, from a point near k = (0.5, 0.46, 0) to a point near k = (0.5, 0.39, 0). At their nearest, the two edges' k-points lie 0.04 Å⁻¹ apart. The least direct gap lies at a point near k = (0.5, 0.43, 0). Here k is in the reciprocal axes of the conventional cell."]}, "run_times": {"relaxation_and_ground_state": ["The learned potential PET-MAD, first guess at the structure, which DFT may not use (36 atoms): 24 s on 4 vCPUs (AMD EPYC).", "r²SCAN single point, 3 runs (36 atoms): from 24 s (48 k-points) to 39 s (12 k-points, spin-polarised) on 16 vCPUs (Intel Xeon), summing to 89 s.", "r²SCAN single point (36 atoms, 8 k-points): 34 s on 4 vCPUs (Intel Xeon).", "r²SCAN relaxation, 2 runs (36 atoms, 12 k-points): 14 s (6 steps) and 31 s (7 steps) on 16 vCPUs.", "r²SCAN single point with band energies, 6 runs (36 atoms, 12 k-points): from 23 s (bands at 34 k-points) to 2.1 min (bands at 62 k-points) on 16 vCPUs, summing to 5.1 min.", "r²SCAN+SOC single point with band energies (36 atoms, 8 k-points, bands at 14 k-points): 71 s on 16 vCPUs (Intel Xeon).", "Together these used 2.3 vCPU-hours."]}}